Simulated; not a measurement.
{"formula": "CeYCl5", "space_group": "P2_1/m", "property": "refractive index and optical absorption", "method": {"name": "r²SCAN+U by independent particles, moved to HSE06's gap, without excitons, local fields, phonons or spin–orbit coupling", "program": "dft", "known_error": "We have no test on magnets, and in our tests on 54 other crystals with direct gaps over 1.2 eV, it missed the refractive index measured below the gap by 3% on average."}, "notes": ["Spin–orbit coupling, which is left out, splits a partly filled f shell, and may change the gap and this spectrum markedly.", "The onsets share the error of HSE06's gap. We have no test on such magnets, and in our tests on 44 magnetic insulators of 3d metals HSE06 missed the measured gap by 0.7 eV on average.", "Coordinates of k are in the reciprocal axes of the conventional cell.", "The remaining notes are on the crystal's structure and ground state.", "In our tests on UO₂, CeO₂ and CeF₃, the gap in r²SCAN+U was about 1 to 3 eV too narrow (against the measured gaps in Chen and Kaltsoyannis, J. Phys. Chem. C 126, 11426, 2022; Lukens et al., Chemical Science, 2023; and Itoh et al., Journal of Luminescence, 2009).", "r²SCAN+U can choose the wrong magnetic order, or give one to a crystal that really has none."], "caution": "Some of these results are doubtful; see the notes after them.", "structure": {"cell": {"a": 7.288, "b": 4.018, "c": 12.577, "beta": 91.14}, "sites": [["Ce", "2e", 0.0616, 0.25, 0.3331], ["Y", "2e", 0.5754, 0.25, 0.8457], ["Cl", "2e", 0.1569, 0.25, 0.5675], ["Cl", "2e", 0.32, 0.25, 0.0141], ["Cl", "2e", 0.6582, 0.25, 0.219], ["Cl", "2e", 0.6517, 0.25, 0.6342], ["Cl", "2e", 0.9486, 0.25, 0.8331]], "relaxed_in": "r²SCAN+U (U = 1 eV on Ce)", "starting_structure": "a calculated one from the Alexandria database"}, "values": {"refractive_index_at_long_wavelengths": 2.19, "electronic_permittivity": 4.8, "refractive_index_at_589_nm": 1.91, "refractive_index_at_589_nm_by_polarisation": {"along b": 1.62, "at 37° from c": 1.9, "at 36° from a": 2.18}, "birefringence_at_long_wavelengths": 0.495, "birefringence_at_589_nm": 0.554, "abbe_number": null, "onset_of_direct_absorption_at_1_per_μm_eV": 1.42, "onset_above_band_gap_eV": 0.46, "onset_of_direct_absorption_at_10_per_μm_eV": 1.5, "direct_absorption_at_589_nm_per_μm": 0.52, "efficiency_of_an_ideal_solar_cell_0.5_μm_thick_by_direct_absorption_percent": 17.7}, "ground_state": {"method": "r²SCAN+U", "program": "dft", "energy_above_hull_meV_per_atom": 2, "magnetic_order": "ferromagnetic", "kind_of_order_is_decided_in_this_method": false}, "notes_on_the_results": {"notes": ["Every transition is moved up by 0.95 eV, which makes the least direct gap 1.42 eV, as in HSE06. The band gap in HSE06 is 0.96 eV, and without a phonon or the flip of a spin nothing is absorbed between the two.", "The transition across r²SCAN+U's least direct gap, at the zone-boundary point k = (0.5, 0, −0.5), is weak: its Kane energy 2|p|²/m is 0.04 eV, as a mean over polarisations. That is summed over the 2 transitions within about 0.03 eV of the lowest. No transition at that point up to 3.0 eV higher has a mean Kane energy of 1 eV. But absorption is strong just above that gap, so the transition across the least direct gap doesn't describe the edge.", "Some polarisation reaches 1 per μm at 1.42 eV, and at 1.53 eV all of them do, a spread of 0.11 eV. The first polarisation lies along b and the last at 39° from c, 90° apart.", "Up to 8 eV, the mean ε₂, smoothed by 0.1 eV, has peaks of 5.4 at 1.6 eV and 3.2 at 3.1 eV.", "Light of 589 nm lies above the direct gap, so the index there is the real part of a complex one, which we haven't tested and which can change fast with the wavelength. The mean index rises by 0.4744 from 656 to 486 nm, for an Abbe number of 2.0, which doesn't count, since the crystal absorbs at or near those wavelengths.", "Sunlight (AM1.5G) offers 50.4 mA/cm² above the band gap of 0.96 eV, of which a film 500 nm thick on a mirror, with no reflection at its front, absorbs 29.1 by direct transitions. With only the radiative loss of a perfect absorber with that gap, a film's efficiency would be 17.7%. That is as uncertain as the absorption near the edge.", "The shift exceeds the gap that it corrects, so the strength of the absorption near the edge is uncertain. Where that absorption is strong, the index is uncertain too, even at long wavelengths. In a magnet one shift for all transitions is crude, and those within an ion's own shell, which colour many such crystals, are missing. Its magnetic order, with its orbitals, has less symmetry than the given structure, and so adds to any difference between polarisations. Domains, or warmth, would average that part out. r²SCAN+U misplaces the f levels of Ce, so the transitions from or to them are unreliable.", "The remaining notes are on the crystal's structure and ground state.", "The magnetic order is undecided, since the lowest states are too close to rank with confidence.", "An order of the f orbitals shifts atoms by up to 0.02 Å, which is averaged out in the structure that is given."]}, "run_times": {"this_property": ["HSE06 single point with band energies, 2 runs (14 atoms, 30 k-points, bands at 7 k-points, spin-polarised): 14 to 38 min each on 16 vCPUs (Intel Xeon).", "PBEsol+U single point, 3 runs (14 atoms, 6 k-points, spin-polarised): 31 s to 2.4 min each on 4 vCPUs (Intel Xeon), summing to 3.7 min.", "PBEsol+U search for the lowest filling of the orbitals (14 atoms, 6 k-points, spin-polarised, light settings): 50 s on 4 vCPUs (Intel Xeon).", "r²SCAN+U single point with independent-particle optics, 2 runs (14 atoms, 120 k-points, spin-polarised): 3.5 min (1 k-point for the optics, 53 empty bands) and 14 min (101 empty bands, k·p interpolation between the k-points) on 16 vCPUs (Intel Xeon).", "Together these used 19 vCPU-hours."]}}